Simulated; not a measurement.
{"formula": "CaMn4O6", "space_group": "P2_1", "property": "a calculation that gave no result", "of": {"calculation": "magnetocrystalline anisotropy", "settings": {"functional": "r2SCAN", "self-consistent": false}}, "method": {"name": "magnetocrystalline anisotropy, for the crystal as relaxed in r²SCAN+U (U = 1.7 eV on Mn)", "program": "dft"}, "notes": ["The remaining notes are on the crystal's structure and ground state.", "In our tests on oxides, the gap in r²SCAN with a U missed measured ones by 0.5 eV on average, and was about as often too wide as too narrow.", "r²SCAN+U can choose the wrong magnetic order, or give one to a crystal that really has none.", "With a U, an order of the d orbitals can distort a crystal far more than it really does."], "structure": {"cell": {"a": 3.133, "b": 15.236, "c": 5.274, "beta": 102.39}, "sites": [["Ca", "2a", 0.2301, 0, 0.3156], ["Mn", "2a", 0.0361, 0.609, 0.1927], ["Mn", "2a", 0.0488, 0.3826, 0.1885], ["Mn", "2a", 0.327, 0.7067, 0.7174], ["Mn", "2a", 0.3664, 0.2937, 0.7341], ["O", "2a", 0.0153, 0.7603, 0.9658], ["O", "2a", 0.141, 0.489, 0.3627], ["O", "2a", 0.2466, 0.8249, 0.5533], ["O", "2a", 0.3612, 0.1686, 0.5502], ["O", "2a", 0.3741, 0.4107, 0.9288], ["O", "2a", 0.4012, 0.6006, 0.8991]], "relaxed_in": "r²SCAN+U (U = 1.7 eV on Mn)", "starting_structure": "a calculated one from the Materials Project"}, "ground_state": {"method": "r²SCAN+U", "program": "dft", "energy_above_hull_meV_per_atom": 34, "magnetic_order": "ferrimagnetic"}, "notes_on_the_results": {"notes": ["The anisotropy is not settled, since the spins' response to spin–orbit coupling comes out unstable. An unstable response may be the method's fault, or the calculated collinear order may be no minimum.", "The remaining notes are on the crystal's structure and ground state.", "The crystal's relaxation began in space group Cmcm with 22 atoms in the primitive cell, and didn't keep that symmetry.", "Against the structure on which the magnetic orders were first compared, the lowest one's relaxation shifts atoms by up to 0.26 Å."]}, "run_times": {"this_calculation": ["r²SCAN single point with force-theorem magnetic anisotropy, stopped by an error, 3 runs (22 atoms, 56 k-points, spin-polarised): 98 s to 2.9 min each on 16 vCPUs (AMD EPYC), summing to 6.4 min."]}}